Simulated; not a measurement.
{"step": "Al(Me-amd)* → Al* + Me-amd*", "abbreviations": {"Me-amd": "N,N'-dimethylacetamidinate, C4H9N2"}, "face": "Ni₂Al₃(10-11)", "about": "Part of a network of reactions for the thermal atomic layer deposition of Ni2Al3 on itself. The slab was cut from the crystal at rev-vdW-DF2's lattice (a = 4.023, c = 4.895 Å), and is 8.5 Å thick, with its lowest 56% of atoms held and Al outermost. In rev-vdW-DF2 it had the lowest surface energy of 27 endings of 9 low-index faces that aren't polar, each in its smallest cell, at chemical potentials midway between those of the film's equilibria with its two neighbouring solids. In rev-vdW-DF2's tests of this slab with Cl, CO and an adatom, a finer k-mesh than the energies' moved an energy of adsorption by up to 0.01 eV (0.9%), a wider cell (where the site was the same) by 0.01 eV (0.9%), and more held layers by 0.04 eV (2.9%), where the percentages are of those energies' mean size.", "method": "Plane-wave PAW DFT in our DFT code. rev-vdW-DF2 made the structures and vibrations, from starts that learned potentials proposed, and r²SCAN+rVV10, optB88-vdW and RPBE are single points on those structures. optB88-vdW is close kin to rev-vdW-DF2, so their agreement shows little, and RPBE has no dispersion, so it binds large fragments too weakly. A star marks what is adsorbed. Each fragment is alone in its cell on a clean face, where a film that grows is crowded and rough. Energies are electronic, with no zero-point energy unless they say so. The slab is Al60Ni30, with its lowest 50 atoms held, in a cell of 1.21 nm² by 27.5 Å, with a dipole correction. Its k-mesh is 2×2 shifted for structures and 3×3 for energies, which are extrapolated from a Gaussian smearing of 0.2 eV. Each energy had a search for lower electronic states. rev-vdW-DF2's also tested for a magnet, and the other methods have spin only where it found one. Wavenumbers are with the slab held still, so by the reduced mass the stretch of a bond to one of its atoms is too low, by up to about half where that atom is much the lighter. Reactants and products are each at their lowest found, and apart, from runs that aren't among those timed here. Atoms count as bonded within 1.22 times the sum of their covalent radii plus 0.1 Å, and hollows of different stacking aren't told apart.", "search": "The learned potential PET-MAD began 32 scans, and refined the lowest, which it also tried at 24 other places. Another learned potential climbed from 32 copies of the lowest tops. DFT tried 3 of the lowest paths, and a lower one may exist. Moves between sites and conformers are taken to be faster than the step. One calculator jumped between all these structures, which is the likely cause of any warning on its trajectory's energy.", "known_errors": ["Against 15 barriers of small molecules on Ru, Rh, Ir and NiAl, derived from measurements (three are those of functionals that match molecular beams, one of them RPBE), the mean absolute error was 0.41 eV (46% of the mean size) in rev-vdW-DF2, 0.50 (55%) in r²SCAN+rVV10, 0.35 (39%) in optB88-vdW and 0.16 (18%) in RPBE. On average rev-vdW-DF2 put the 7 from the gas 0.56 eV (77%) too low, the 5 splittings on the surface 0.29 eV (31%) too low and the 3 recombinations 0.28 eV (22%) too high. In rev-vdW-DF2, 29 differences between them of over 0.2 eV (0.87 on average) were 58% off, and 86% had the right sign. So rev-vdW-DF2 missed our pass mark (0.2 eV and 25%, with differences under 50% off and 85% right in sign). RPBE met it. Trends between faces are barely tested. No measured case had a halogen, a precursor or a large ligand, or was on Mo or a silicide.", "In all 26 whole reactions that were checked against tabulated enthalpies (of metal halides, carbonyls and RuO₄), all four methods put the way from the gaseous precursor to the film too far uphill, by a mean 1.6 to 1.9 eV a molecule (47% to 57% of the mean size). Their spread doesn't show this error, and how it's shared among the steps is unknown.", "A random 162 steps were searched again on PET-MAD alone, about three times as hard and from another seed. In rev-vdW-DF2 its top was over 0.1 eV lower (about 14% of a typical barrier) in 24, and that much higher in 11. Only 10 of the lower ones were converged saddles that lead to the products, and those were at most 0.5 eV lower.", "As a test of the program alone, VASP made r²SCAN+rVV10 single points on the same structures for 1099 steps of smaller fragments without spin. Its barriers differed from our DFT code's by a mean 0.004 eV (0.6% of their mean size), and by at most 0.03."], "outcome": "The top is a saddle that was converged on DFT's forces, with a negative curvature along its mode. DFT relaxations from its two sides gave the structures before and after it. Those could stop at 0.05 eV/Å, so either may be a shelf and no true minimum.", "top_above_the_reactants_eV": {"rev-vdW-DF2": 0.66, "r²SCAN+rVV10": 0.81, "optB88-vdW": 0.63, "RPBE": 0.59, "range": "0.22 eV, 33% of their mean size (0.18 eV without RPBE)"}, "reaction_energy_eV": {"rev-vdW-DF2": -0.45, "r²SCAN+rVV10": -0.49, "optB88-vdW": -0.43, "RPBE": -1.06, "range": "0.63 eV, 104% of their mean size (0.06 eV without RPBE)", "signs": "agree"}, "rates": {"about": "By transition-state theory, at kT/h over the highest in free energy of the top and the two sides, with no tunnelling, diffusion or count of equivalent paths. Where two fragments meet, a constant is per site, and is to be multiplied by both coverages. The adsorbate's atoms vibrate harmonically on a rigid slab, with imaginary modes and those under 50 cm⁻¹ raised to that, which understates the entropy of what is loosely bound.", "°C": [200, 300, 400], "forward": {"rev-vdW-DF2_zero_point_change_to_the_top_eV": -0.04, "rev-vdW-DF2_prefactor_over_the_top_at_300_°C_per_s": "1.2e+13", "log10_rate_constant_per_s": {"rev-vdW-DF2": [6.4, 7.6, 8.4], "r²SCAN+rVV10": [4.8, 6.3, 7.4], "optB88-vdW": [6.7, 7.9, 8.7], "RPBE": [7.2, 8.3, 9.0], "range": [2.4, 2.0, 1.6], "range_without_RPBE": [1.9, 1.6, 1.3]}}, "backward": {"rev-vdW-DF2_zero_point_change_to_the_top_eV": -0.08, "rev-vdW-DF2_prefactor_over_the_top_at_300_°C_per_s": "3.3e+11", "log10_rate_constant_per_s": {"rev-vdW-DF2": [0.4, 2.4, 3.7], "r²SCAN+rVV10": [-1.5, 0.8, 2.4], "optB88-vdW": [1.0, 2.8, 4.1], "RPBE": [-5.2, -2.3, -0.2], "range": [6.2, 5.1, 4.3], "range_without_RPBE": [2.5, 2.0, 1.7]}}}, "in_rev-vdW-DF2": {"apart": {"Al(Me-amd)*": "Al to 4 Al; N to 1 Al; C to 1 Al; N to 2 Al", "Al*": "Al to 4 Al", "Me-amd*": "N to 1 Al (×2)"}, "along_the_path": {"before": {"eV_against_the_top_on_the_structures_mesh": -0.65, "parting_Al1–N6_Å": 2.03, "bonded": "Al to 4 Al; N to 1 Al; C to 1 Al; N to 2 Al"}, "top": {"eV_against_the_top_on_the_structures_mesh": 0.0, "parting_Al1–N6_Å": 3.31, "bonded": "Al to 2 Al; N to 1 Al; C to 1 Al; N to 2 Al"}, "after": {"eV_against_the_top_on_the_structures_mesh": -0.48, "parting_Al1–N6_Å": 4.62, "bonded": "Al to 4 Al; N to 1 Al; C to 1 Al; N to 2 Al"}}, "at_the_top": {"bonds_to_the_slab_Å": {"Al1–Al(s)": [2.55, 2.57], "N6–Al(s)": [1.84], "C7–Al(s)": [2.12], "N12–Al(s)": [1.93, 2.06]}, "own_bonds_Å": {"C2–N6": 1.46, "N6–C7": 1.45, "C7–C8": 1.53, "C7–N12": 1.55, "N12–C13": 1.49}, "bader_charge_e": -2.38, "bader_charges_e": {"Al1": -0.03, "C2": 0.33, "N6": -1.38, "C7": -0.01, "C8": 0.01, "N12": -1.51, "C13": 0.28}, "work_function_eV": {"clean": 3.87, "with_it": 3.68}, "largest_move_of_a_slab_atom_Å": 0.51, "wavenumbers_cm-1": "107i 89 137 146 164 191 209 212 228 230 243 259 297 332 356 362 515 557 665 701 824 963 995 1035 1048 1083 1096 1119 1126 1170 1341 1381 1393 1415 1424 1430 1442 1449 1455 2827 2906 2911 2931 2961 2969 2971 2989 3002", "structure_Å": "Al1 0.00 0.00 1.88; C2 2.45 -2.98 3.03; H3 3.21 -3.79 2.95; H4 2.99 -2.03 3.10; H5 1.90 -3.12 3.98; N6 1.55 -2.93 1.88; C7 0.52 -3.94 1.72; C8 -0.46 -4.01 2.89; H9 0.03 -4.23 3.86; H10 -1.23 -4.78 2.72; H11 -0.97 -3.04 2.99; N12 1.11 -5.35 1.43; C13 1.39 -6.19 2.63; H14 0.46 -6.42 3.18; H15 1.84 -7.14 2.31; H16 2.09 -5.70 3.32; Al(s) -1.60 -0.82 0.04; Al(s) 1.61 0.44 -0.05; Al(s) 2.04 -2.46 0.17; Al(s) -0.63 -3.36 0.03; Al(s) 2.65 -5.43 0.07; Al(s) 0.02 -6.11 0.03"}}, "run_times": ["a search for a fragment's poses with the learned potential PET-MAD (106 atoms): 975 s on 16 vCPUs (AMD EPYC).", "a search for a step's saddles with the learned potential PET-MAD (106 atoms): 764 s on 16 vCPUs (AMD EPYC).", "rev-vdW-DF2 search for a saddle and its ends in our DFT code, with the learned potential PET-MAD choosing the steps (106 atoms): 999 s on 16 vCPUs (Intel Xeon).", "rev-vdW-DF2 relaxation of a slab in our DFT code (90 atoms): 31 s on 16 vCPUs (AMD EPYC).", "rev-vdW-DF2 single point on a slab in our DFT code, with a search for lower electronic states, 3 runs (90 to 106 atoms): 22 to 587 s each on 16 vCPUs (AMD EPYC, Intel Xeon).", "r²SCAN+rVV10 single point on a slab in our DFT code, with a search for lower electronic states, 2 runs (90 to 106 atoms): 129 to 209 s each on 16 vCPUs (AMD EPYC, Intel Xeon).", "optB88-vdW single point on a slab in our DFT code, with a search for lower electronic states, 2 runs (90 to 106 atoms): 70 to 123 s each on 16 vCPUs (AMD EPYC, Intel Xeon).", "RPBE single point on a slab in our DFT code, with a search for lower electronic states, 2 runs (90 to 106 atoms): 37 to 205 s each on 16 vCPUs (AMD EPYC, Intel Xeon).", "searches for saddles and their ends with a learned potential, and not DFT (106 atoms): 20 s on one shared H100.", "rev-vdW-DF2 force constants of an adsorbate by finite differences in our DFT code, 3 runs (106 atoms): 623 to 1,692 s each on 16 vCPUs (AMD EPYC, Intel Xeon)."]}